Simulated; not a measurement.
{"material": "ErAu on Ge(001)", "family": "metallic compounds on silicon and germanium", "design": {"semiconductor": "Ge", "face": "(001)", "contact": "ErAu"}, "name": "ErAu on Ge(001)", "semiconductor": "Ge", "semiconductor_face": "(001)", "contact": "ErAu", "contact_structure": "relaxed from COD 1510124", "contact_space_group": "Pm-3m", "spin": "none, so any magnetic order is left out", "terminating_element": null, "segregated_element": null, "method": "Periodic cells of alternating semiconductor and contact, each with two interfaces and its own orientation of the contact, which takes the strain. The learned potential PET-MAD chose each cell's endings and arrangement. Our DFT code then relaxed all but the semiconductor's middle in r²SCAN (PAW, 480 eV). A barrier joins r²SCAN's Fermi level to the bulk's HSE06 band edges through the electrostatic potential in that middle, with spin–orbit coupling in the valence edge. It and the interface energy are means of the cell's two interfaces. The interface energy is against the bulk semiconductor and the strained contact, whose strain energy is the learned potential's, at the chemical potentials given, which are in the middle of any range that is left free, and against the pure element for any added atoms. That with no reservoir has each cell at the potentials that favour it least, of those that the two crystals allow. A relaxation has settled once its forces are under 0.12 eV/Å and the next step promises under 0.03 eV, or once they are under 0.35 eV/Å and two steps have gained under 0.03 eV.", "check_against_measurements": {"summary": "This method failed its comparison with measurements on such contacts. Against published barriers of 12 compound contacts on Si and Ge, half of them sputtered nitrides and most with one reading, it was 0.30 eV off (root mean square). The difference between two contacts was 0.36 eV off, which is worse than the 0.26 eV of predicting none, and had the right sign in only 7 of 18 pairs that differ by 0.2 eV or more. Three of the nitrides, including the worst miss, had an amorphous layer at the interface, which the calculation lacks, but it fails without them too. SiGe and interface energies are unchecked. So these values are this method's, and aren't known to be a real contact's.", "properties": {}}, "known_limit": "In the comparison with measurements, six of the seven contacts on Ge whose electron barriers were calculated under 0.35 eV measure 0.49 to 0.60 eV. So a low calculated electron barrier on Ge, or a high one for holes, is probably not a real contact's. Where our DFT code holds a lanthanide's 4f shell in the core, it uses pslibrary's PAW files with an added f projector. That projector was set by agreement with VASP, so a repeat in VASP isn't wholly independent.", "notes": ["the 4f electrons of Er are held in the core, as for a trivalent atom", "every interface is clean and at 0 K; the search lets the outer 3 to 4 Å of each crystal mix, which for a reactive metal can take up most or all of the contact, as that may be only 11 Å thick", "the search is short and can miss the lowest arrangement, and the barriers have no image lowering or band bending", "the k-mesh is shifted to leave out the zone's centre, so states at a band's very edge aren't sampled; a negative barrier means that the Fermi level lies in the band, and its size is rough", "VASP supplied the band edges' small steps from the k-mesh to the true extrema, and the spin–orbit shift", "the learned potential was given Y in place of Er"], "caution": "Some of these results are doubtful; see the notes after them.", "electron_barrier_eV": 0.41, "hole_barrier_eV": 0.24, "hse06_band_gap_eV": 0.65, "interface_energy_J_per_m2": 0.14, "interface_energy_with_no_reservoir_J_per_m2": 0.86, "values_are": "means over the cells", "cells_without_a_result": 0, "barrier_standard_error_eV": 0.26, "barrier_standard_error_is": "from the difference between a cell's two interfaces", "chemical_potentials_against_the_elements_eV": {"Ge": 0.0, "Er": -0.97, "Au": -0.97}, "cells": [{"contact_face": "(100)", "contact_strains_percent": [1.5, 1.5], "area_angstrom2": 64.4, "formula": "Au19Er25Ge61", "electron_barrier_eV": 0.41, "hole_barrier_eV": 0.24, "interface_energy_J_per_m2": 0.14, "rough_electron_barriers_at_the_semiconductors_upper_and_lower_faces_from_the_field_in_its_middle_eV": [0.68, 0.15], "k_mesh": [4, 4, 1], "largest_force_eV_per_angstrom": 0.06, "relaxation_settled": true, "thickest_mixed_layer_angstrom": 2.9, "contact_atoms": 44, "contact_atoms_over_3.6_angstrom_from_the_semiconductors": 18, "structure_from_the_learned_potential": {"lattice_angstrom": [[8.027, 0.0, 0.0], [0.0, 8.027, 0.0], [0.143, 0.632, 37.139]], "species": ["Au", "Au", "Au", "Au", "Ge", "Ge", "Ge", "Er", "Er", "Er", "Er", "Ge", "Ge", "Ge", "Ge", "Ge", "Ge", "Ge", "Ge", "Ge", "Ge", "Ge", "Ge", "Ge", "Ge", "Ge", "Ge", "Ge", "Ge", "Ge", "Ge", "Ge", "Ge", "Ge", "Ge", "Ge", "Ge", "Ge", "Ge", "Ge", "Ge", "Ge", "Ge", "Ge", "Ge", "Ge", "Ge", "Ge", "Ge", "Ge", "Ge", "Ge", "Ge", "Ge", "Ge", "Ge", "Ge", "Ge", "Ge", "Ge", "Ge", "Ge", "Ge", "Er", "Er", "Ge", "Ge", "Ge", "Ge", "Er", "Er", "Er", "Er", "Ge", "Ge", "Au", "Au", "Au", "Au", "Au", "Er", "Er", "Er", "Er", "Er", "Au", "Au", "Au", "Au", "Au", "Er", "Er", "Er", "Er", "Er", "Au", "Au", "Au", "Au", "Au", "Er", "Er", "Er", "Er", "Er"], "cartesian_positions_angstrom": [[1.618, 0.305, -13.888], [7.566, 4.094, -13.755], [4.196, 2.065, -13.867], [2.822, 5.628, -13.716], [6.142, 6.634, -13.499], [1.89, 2.346, -12.33], [6.236, 2.203, -12.161], [4.17, -0.001, -11.601], [4.162, 4.111, -11.379], [8.094, -0.043, -11.361], [0.084, 4.058, -10.791], [2.16, 6.087, -10.388], [6.069, 6.077, -10.303], [2.393, 1.98, -9.928], [6.1, 1.98, -9.76], [2.126, 4.14, -8.611], [2.035, 7.903, -8.636], [5.994, 7.855, -8.553], [5.978, 4.166, -8.529], [8.044, 7.996, -7.158], [8.063, 4.046, -7.163], [3.989, 8.0, -7.124], [4.022, 4.054, -7.059], [4.008, 6.049, -5.647], [4.009, 1.991, -5.695], [0.011, 6.026, -5.688], [0.006, 2.004, -5.728], [6.02, 2.007, -4.257], [6.02, 6.02, -4.257], [2.007, 2.007, -4.257], [2.007, 6.02, -4.257], [6.02, 4.013, -2.838], [6.02, 8.027, -2.838], [2.007, 4.013, -2.838], [2.007, 8.027, -2.838], [0.0, 0.0, -1.419], [0.0, 4.013, -1.419], [4.013, 0.0, -1.419], [4.013, 4.013, -1.419], [0.0, 2.007, 0.0], [0.0, 6.02, 0.0], [4.013, 2.007, 0.0], [4.013, 6.02, 0.0], [2.007, 6.02, 1.419], [2.007, 2.007, 1.419], [6.02, 6.02, 1.419], [6.02, 2.007, 1.419], [2.007, 8.027, 2.838], [2.007, 4.013, 2.838], [6.02, 8.027, 2.838], [6.02, 4.013, 2.838], [4.013, 4.013, 4.257], [4.013, 0.0, 4.257], [8.027, 4.013, 4.257], [8.027, 0.0, 4.257], [3.902, 6.006, 5.685], [4.109, 2.012, 5.73], [7.918, 6.008, 5.745], [8.144, 1.992, 5.651], [2.046, 1.347, 7.052], [5.789, 6.069, 7.324], [6.233, 2.008, 7.275], [1.962, 5.362, 7.098], [3.866, 3.536, 8.396], [8.145, 7.618, 8.327], [2.961, 6.58, 9.048], [4.98, 0.307, 8.823], [6.971, 4.134, 8.676], [1.035, 2.441, 9.037], [6.527, 1.955, 10.764], [1.214, 4.799, 10.686], [2.762, 0.836, 10.902], [5.573, 5.924, 10.56], [3.86, 3.653, 11.386], [-0.004, -0.625, 11.248], [3.127, 6.078, 12.639], [7.489, 3.818, 12.958], [0.79, 1.228, 13.049], [5.833, -0.332, 12.97], [4.77, 2.281, 13.27], [6.848, 1.752, 15.192], [3.463, 0.139, 14.638], [0.37, -1.48, 14.067], [5.235, 5.01, 14.346], [2.092, 3.485, 14.245], [1.368, 1.158, 16.515], [6.065, -0.887, 16.258], [2.941, 5.699, 16.334], [7.813, 4.426, 16.133], [4.189, 2.691, 16.221], [7.016, 1.751, 18.743], [3.806, 0.271, 18.103], [0.546, -1.335, 17.948], [5.364, 4.826, 18.036], [2.036, 3.48, 18.164], [1.575, 1.251, 20.183], [6.143, -0.876, 19.722], [3.028, 5.876, 19.782], [7.691, 4.358, 20.052], [4.43, 2.741, 20.101], [7.06, 1.906, 22.388], [4.06, 0.206, 21.61], [0.525, -1.155, 21.625], [5.309, 5.086, 21.787], [2.054, 3.697, 21.836]]}, "structure_relaxed_in_r2scan": {"lattice_angstrom": [[8.027, 0.0, 0.0], [0.0, 8.027, 0.0], [0.067, 0.613, 36.891]], "species": ["Au", "Au", "Au", "Au", "Ge", "Ge", "Ge", "Er", "Er", "Er", "Er", "Ge", "Ge", "Ge", "Ge", "Ge", "Ge", "Ge", "Ge", "Ge", "Ge", "Ge", "Ge", "Ge", "Ge", "Ge", "Ge", "Ge", "Ge", "Ge", "Ge", "Ge", "Ge", "Ge", "Ge", "Ge", "Ge", "Ge", "Ge", "Ge", "Ge", "Ge", "Ge", "Ge", "Ge", "Ge", "Ge", "Ge", "Ge", "Ge", "Ge", "Ge", "Ge", "Ge", "Ge", "Ge", "Ge", "Ge", "Ge", "Ge", "Ge", "Ge", "Ge", "Er", "Er", "Ge", "Ge", "Ge", "Ge", "Er", "Er", "Er", "Er", "Ge", "Ge", "Au", "Au", "Au", "Au", "Au", "Er", "Er", "Er", "Er", "Er", "Au", "Au", "Au", "Au", "Au", "Er", "Er", "Er", "Er", "Er", "Au", "Au", "Au", "Au", "Au", "Er", "Er", "Er", "Er", "Er"], "cartesian_positions_angstrom": [[1.717, 0.257, -13.814], [7.764, 4.062, -13.749], [4.204, 2.073, -13.811], [3.014, 5.587, -13.787], [6.275, 6.705, -13.432], [1.771, 2.365, -12.37], [6.19, 2.281, -12.191], [4.148, -0.113, -11.704], [4.082, 4.129, -11.391], [8.064, -0.034, -11.368], [0.014, 4.121, -10.812], [2.104, 6.095, -10.29], [6.01, 6.07, -10.252], [2.417, 1.996, -10.0], [6.218, 1.987, -9.79], [2.065, 4.125, -8.607], [1.998, 7.963, -8.623], [5.974, 7.896, -8.547], [5.965, 4.144, -8.516], [8.017, 8.013, -7.145], [8.032, 4.042, -7.137], [3.966, 8.01, -7.123], [3.988, 4.032, -7.071], [4.003, 6.038, -5.664], [4.006, 1.99, -5.691], [0.011, 6.034, -5.689], [0.004, 2.005, -5.719], [6.02, 2.007, -4.257], [6.02, 6.02, -4.257], [2.007, 2.007, -4.257], [2.007, 6.02, -4.257], [6.02, 4.013, -2.838], [6.02, 8.027, -2.838], [2.007, 4.013, -2.838], [2.007, 8.027, -2.838], [0.0, 0.0, -1.419], [0.0, 4.013, -1.419], [4.013, 0.0, -1.419], [4.013, 4.013, -1.419], [0.0, 2.007, 0.0], [0.0, 6.02, 0.0], [4.013, 2.007, 0.0], [4.013, 6.02, 0.0], [2.007, 6.02, 1.419], [2.007, 2.007, 1.419], [6.02, 6.02, 1.419], [6.02, 2.007, 1.419], [2.007, 8.027, 2.838], [2.007, 4.013, 2.838], [6.02, 8.027, 2.838], [6.02, 4.013, 2.838], [4.013, 4.013, 4.257], [4.013, 0.0, 4.257], [8.027, 4.013, 4.257], [8.027, 0.0, 4.257], [3.891, 6.007, 5.685], [4.093, 2.026, 5.759], [7.934, 6.033, 5.773], [8.143, 1.999, 5.652], [2.01, 1.276, 7.074], [5.758, 6.055, 7.356], [6.269, 2.025, 7.322], [1.98, 5.302, 7.137], [3.81, 3.469, 8.447], [8.194, 7.536, 8.419], [2.924, 6.487, 9.156], [5.02, 0.26, 8.827], [6.923, 4.124, 8.742], [1.107, 2.287, 9.171], [6.555, 1.865, 10.748], [1.154, 4.691, 10.732], [2.892, 0.728, 10.977], [5.503, 5.876, 10.551], [3.853, 3.586, 11.343], [-0.031, -0.73, 11.276], [3.08, 5.964, 12.718], [7.487, 3.727, 12.966], [0.847, 1.114, 13.048], [5.845, -0.429, 12.992], [4.757, 2.221, 13.224], [6.836, 1.691, 15.101], [3.468, 0.101, 14.619], [0.382, -1.568, 14.051], [5.237, 4.957, 14.318], [2.082, 3.419, 14.229], [1.344, 1.184, 16.504], [6.064, -0.943, 16.169], [3.029, 5.703, 16.346], [7.846, 4.359, 16.12], [4.204, 2.669, 16.138], [7.06, 1.712, 18.602], [3.839, 0.263, 18.009], [0.579, -1.356, 17.859], [5.381, 4.801, 17.959], [2.077, 3.487, 18.065], [1.626, 1.207, 19.981], [6.154, -0.916, 19.596], [3.037, 5.901, 19.703], [7.692, 4.332, 19.836], [4.533, 2.748, 20.019], [7.076, 1.916, 22.204], [4.092, 0.221, 21.438], [0.578, -1.175, 21.466], [5.379, 5.079, 21.671], [2.082, 3.665, 21.578]]}}], "notes_on_the_results": {"notes": ["at electron barriers under 0.28 eV the Fermi level is inside r²SCAN's own conduction band, whose electrons may hold the barrier up", "at hole barriers under 0.02 eV the Fermi level is inside r²SCAN's own valence band, whose holes may hold the barrier up", "in its cell the two crystals have mixed, so the interface isn't abrupt: the barrier there is that of the mixed layer found, and not of the contact's own crystal and face, and the interface energy includes the heat of that reaction, as far as this thin cell and short search let it go", "the search could add or remove atoms at the chemical potentials given, as if from a reservoir, and the interface energy includes what that gained; had the two crystals been their only source, with pure elements left over, the same cells would give 0.86 J/m², or less if those elements reacted in turn"]}, "run_times": ["structure search with the learned potential PET-MAD (105 atoms): 417 s on 16 vCPUs (AMD EPYC).", "r²SCAN relaxation in our DFT code (105 atoms): 126 s on 16 vCPUs (AMD EPYC).", "r²SCAN single point in our DFT code (105 atoms): 944 s on 16 vCPUs (AMD EPYC)."]}